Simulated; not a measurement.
{"formula": "La3FeO7", "space_group": "Cmcm", "property": "surface energy and band edges", "of": {"face": "(1 1 0)", "terminations": ["2 O, with O at 0.24 Å beneath it as cut", "O, with LaO2 at 0.15 Å beneath it as cut"]}, "method": {"name": "r²SCAN on a slab, with HSE06 for the band edges that are marked so", "program": "dft"}, "notes": ["The cut breaks 10.0 La–O (2.30 to 2.73 Å) and 4.0 Fe–O (1.85 Å) bonds per nm², for the two new faces together.", "The slab's two sides differ, so its energy and stress are their means, and any pair of numbers is in the order of the terminations.", "The slab is bare and stoichiometric. A learned potential (PET-OMat) chose its cut and starting positions, from which r²SCAN relaxed it, with its middle held.", "The remaining notes are on the crystal's structure and ground state.", "r²SCAN can choose the wrong magnetic order, or give one to a crystal that really has none."], "caution": "Some of these results are doubtful; see the notes after them.", "structure": {"cell": {"a": 11.258, "b": 7.26, "c": 7.488}, "sites": [["La", "4a", 0, 0, 0], ["La", "8g", 0.2128, 0.3357, 0.25], ["Fe", "4b", 0, 0.5, 0], ["O", "4c", 0, 0.4225, 0.25], ["O", "8g", 0.1309, 0.0388, 0.25], ["O", "16h", 0.1176, 0.3266, 0.5427]], "relaxed_in": "r²SCAN", "starting_structure": "a guess, made by putting other elements into another crystal's structure, and relaxing or resizing it with learned potentials", "slab": {"atoms": 66, "thickness_A": 18.3, "surface_cell": {"a": 6.7, "b": 7.49, "gamma": 90.0}}}, "values": {"mean_surface_energy_J_per_m2": null, "ionisation_energy_eV": null, "electron_affinity_eV": null}, "ground_state": {"method": "r²SCAN", "program": "dft", "energy_above_hull_meV_per_atom": 16, "magnetic_order": "ferromagnetic", "kind_of_order_is_decided_in_this_method": false}, "notes_on_the_results": {"notes": ["The slab, or the cell that it's set against, may not have kept the crystal's state of spins and orbitals. So its figures are unreliable, and none is given as a value.", "In r²SCAN+U (U = 2.5 eV on Fe) the crystal is a metal. Here it's relaxed and cut without the U, which our slabs keep only for closed shells, or for magnets with a clear gap. The slab's d or f electrons may still have settled in other orbitals than the crystal's, which isn't checked directly.", "The remaining notes are on the crystal's structure and ground state.", "The magnetic order is undecided, since the lowest states are too close to rank with confidence.", "The gap depends on the order: in r²SCAN and on the same k-points, another state, with opposed spins and no net moment, has a gap that is 0.05 eV wider.", "Without a U, the gap in r²SCAN of a compound with moments on an open d shell can be several times too narrow."], "on_the_method": {"known_error": "None applies, since it gives no value."}}, "run_times": {"this_property": ["The learned potential PET-OMat, first guess at the structure, which DFT may not use (22 atoms): 11 s on 4 vCPUs (AMD EPYC).", "The learned potential PET-OMat, screening and relaxations of candidate slabs, 3 runs (at most 96 atoms): from 2.7 min (1 face) to 11 min (12 faces) on 16 vCPUs (AMD EPYC), summing to 16 min.", "r²SCAN single point, 34 runs (spin-polarised): from 17 s (22 atoms, 5×5×5 k-mesh) to 21 min (132 atoms, 32 k-points, cell with vacuum) on 16 vCPUs (AMD EPYC), summing to 2.3 h.", "r²SCAN single point, 4 runs (132 atoms, spin-polarised, cell with vacuum): from 10 min (36 k-points) to 18 min (45 k-points) on 32 vCPUs (AMD EPYC), summing to 54 min.", "r²SCAN relaxation in a fixed cell, 12 runs (spin-polarised, cell with vacuum): from 78 s (44 atoms, 30 k-points, 2 steps) to 22 min (132 atoms, 18 k-points, 11 steps) on 16 vCPUs (AMD EPYC), summing to 68 min.", "HSE06 single point with band energies, 3 runs (22 atoms, 3×3×3 k-mesh, spin-polarised): from 43 s to 60 s (both of those: bands at 4 k-points) on 16 vCPUs (AMD EPYC), summing to 2.5 min.", "PBEsol+U single point, 6 runs (22 atoms, 8 k-points, spin-polarised): 11 to 17 s each on 4 vCPUs (AMD EPYC), summing to 88 s.", "PBEsol+U search for the lowest filling of the orbitals (22 atoms, 8 k-points, spin-polarised, light settings): 70 s on 4 vCPUs (AMD EPYC).", "r²SCAN single point with band energies (22 atoms, 3×3×3 k-mesh, bands at 1 k-point, spin-polarised): 17 s on 4 vCPUs (AMD EPYC).", "r²SCAN single point with band energies, 4 runs (spin-polarised): from 11 s (22 atoms, 64 k-points, bands at 1 k-point) to 7.8 min (132 atoms, 12 k-points, bands at 17 k-points, cell with vacuum) on 16 vCPUs (AMD EPYC), summing to 15 min.", "HSE06 single point, 5 runs (spin-polarised, cell with vacuum): from 3.1 min (44 atoms, 9 k-points) to 22 min (88 atoms, 6 k-points) on 16 vCPUs (AMD EPYC), summing to 74 min.", "Together these used 113 vCPU-hours.", "These runs were for 8 cuts of its faces together."]}}